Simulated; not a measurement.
{"formula": "CsK2ScI6", "space_group": "R3", "property": "Bader charges", "method": {"name": "r²SCAN+rVV10, with Bader's analysis of the density", "program": "our DFT code", "known_error": "In our tests on over 100 crystals, our DFT code's and VASP's mean charges of an element differed by 0.01 e in the median, and by about 0.3 e at most, in perchlorates, where our DFT code's match a calculation with all the electrons."}, "notes": ["A Bader charge is not an oxidation state: in a salt it's usually smaller, and in an alloy it also counts how the atoms share the space.", "Our own script averages the atoms' charges, and gives any maximum of the density on a bond between two like atoms of a non-metal or metalloid to those atoms.", "The values leave out spin–orbit coupling.", "The remaining notes are on the crystal's structure and ground state.", "The gap of a halide in r²SCAN+rVV10 is typically 25 to 35% too narrow, by our tests.", "With spin–orbit coupling a gap in r²SCAN+rVV10 is usually too narrow, so it needn't be nearer the real one than the gap without."], "values": {"mean_charges_e": {"Cs": 0.82, "K": 0.84, "Sc": 1.84, "I": -0.72}, "mean_basin_volumes_Å3": {"Cs": 40.8, "K": 23.3, "Sc": 11.6, "I": 57.0}}, "structure": {"cell": {"a": 8.601, "c": 22.151}, "sites": [["Cs", "3a", 0, 0, 0], ["K", "3a", 0, 0, 0.1941], ["K", "3a", 0, 0, 0.7167], ["Sc", "3a", 0, 0, 0.5159], ["I", "9b", 0.0636, 0.3798, 0.1082], ["I", "9b", 0.075, 0.6872, 0.2618]], "relaxed_in": "r²SCAN+rVV10", "starting_structure": "a calculated one from the Alexandria database"}, "ground_state": {"method": "r²SCAN+rVV10", "program": "our DFT code", "energy_above_hull_meV_per_atom": 74, "magnetic_order": "none"}, "notes_on_the_results": {"notes": ["The basins leave out 7% of the cell, where the density is under 0.001 electrons per bohr³."]}, "run_times": {"this_property": ["Our DFT code, r²SCAN+rVV10 single point with Bader charges (10 atoms, 98 k-points): 74 s on 4 vCPUs (Intel Xeon)."]}}